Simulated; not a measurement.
{"formula": "C14H15NO2S", "space_group": "P-1", "property": "relaxed structure and formation energy", "method": {"name": "r²SCAN+rVV10", "program": "dft", "known_error": "On molecular and organic crystals with hydrogen in our tests, none with a Hubbard U, it put 14 formation energies 0.1 eV per atom below their measured enthalpies, and made volumes 5% too small, on average. Its competing phases and elements may have used any of our builds. Put on one zero, their energies agreed within 0.13 meV per atom in nine of ten, but about one magnetic run in fifty ended in another state."}, "notes": ["The hull is built from a list of measured and predicted phases of these elements, in the same method. Most of those were relaxed by a learned potential and then loosely by DFT, which in a few left the potential's cell as it was.", "The formation energy leaves out zero-point energy, which matters with so much hydrogen, and in our tests those of compounds rich in N–H bonds lay 0.06 to 0.19 eV per atom below their measured enthalpies.", "The cohesive energy is relative to free atoms, and not to free molecules.", "An organic compound can lie far above the hull and still keep, since its bonds change only over high barriers.", "The groups are judged by their atoms' distances, and leave out bonds to metals.", "A label such as C1 counts that element's sites, in the structure's order.", "The formation energy is relative to graphite, H₂ molecules, O₂ molecules, N₂ molecules and orthorhombic S₈.", "Our list of phases has no other structure of this formula, so none was compared.", "In a crystal of molecules, the gap in r²SCAN+rVV10 was typically 35 to 45% narrower than by G₀W₀ in our tests."], "values": {"formation_energy_eV_per_atom": -0.145, "energy_above_hull_meV_per_atom": 182, "cohesive_energy_eV_per_atom": 4.89, "band_gap_eV": 4.3, "gap_is_direct": false, "least_direct_gap_eV": 4.35, "density_g_per_cm3": 1.41, "volume_Å3_per_atom": 9.34, "magnetic_order": "none", "covalent_groups_of_non_metals_per_formula_unit": {"C14H15NO2S": 1}, "dimensions_of_bonding": 0, "is_polar": false, "nearest_neighbours_Å": {"H–N": 1.02, "C–H": 1.08, "C–C": 1.39, "O–S": 1.44}, "neighbours": {"C1, C3, C5, C7, C9, C10, C11, C13 and C14": "1 H at 1.08 to 1.09 Å and 2 C at 1.39 to 1.40 Å (C–C–C 119 to 121°)", "C2 and C6": "3 C at 1.39 to 1.51 Å", "C4": "3 H (2 at 1.09 and 1 at 1.10 Å) and 1 C at 1.50 Å", "C8": "2 H at 1.09 and 1.10 Å (107° apart), 1 N at 1.46 Å and 1 C at 1.51 Å (N–C–C 112°)", "C12": "2 C at 1.39 and 1.40 Å (121° apart) and 1 S at 1.76 Å", "H1, H2, H3, H4, H5, H6, H7, H8, H9, H10, H11, H13, H14 and H15": "1 C at 1.08 to 1.10 Å", "H12": "1 N at 1.02 Å, facing 1 O at 1.99 Å (N–H···O 162°)", "O1 and O2": "1 S at 1.44 Å", "N": "1 H at 1.02 Å, 1 C at 1.46 Å and 1 S at 1.63 Å (C–N–S 119°)", "S": "2 O at 1.44 Å (119° apart), 1 N at 1.63 Å and 1 C at 1.76 Å"}, "lowest_mixture_of_other_formulas": [{"formula": "C", "share_of_atoms": 0.371}, {"formula": "CH4", "space_group": "I-43m", "share_of_atoms": 0.265, "formation_energy_eV_per_atom": -0.258, "structure_is_from": "the Materials Project"}, {"formula": "H2O", "space_group": "R-3", "share_of_atoms": 0.182, "formation_energy_eV_per_atom": -1.067, "structure_is_from": "the Materials Project"}, {"formula": "(NH4)2S", "space_group": "Fm-3m", "share_of_atoms": 0.125, "formation_energy_eV_per_atom": -0.377, "structure_is_from": "OQMD"}, {"formula": "(NH4)2S5", "space_group": "P2_1/c", "share_of_atoms": 0.057, "formation_energy_eV_per_atom": -0.3, "structure_is_from": "the Materials Project"}], "energy_above_that_mixture_meV_per_atom": 182}, "structure": {"cell": {"a": 9.152, "b": 9.143, "c": 9.532, "alpha": 93.18, "beta": 115.34, "gamma": 116.23}, "sites": [["C", "2i", 0.0358, 0.334, 0.0212], ["C", "2i", 0.0213, 0.8177, 0.0825], ["C", "2i", 0.1157, 0.1594, 0.9082], ["C", "2i", 0.0963, 0.2162, 0.5243], ["C", "2i", 0.1539, 0.4789, 0.6914], ["C", "2i", 0.1744, 0.4047, 0.5744], ["C", "2i", 0.2257, 0.4618, 0.1121], ["C", "2i", 0.2267, 0.953, 0.1918], ["C", "2i", 0.2308, 0.6542, 0.7413], ["C", "2i", 0.3052, 0.2867, 0.9986], ["C", "2i", 0.2728, 0.5107, 0.507], ["C", "2i", 0.3265, 0.7568, 0.6714], ["C", "2i", 0.3608, 0.4386, 0.1008], ["C", "2i", 0.3481, 0.686, 0.5533], ["H", "2i", 0.0413, 0.1673, 0.3944], ["H", "2i", 0.0693, 0.6462, 0.9715], ["H", "2i", 0.074, 0.0417, 0.8284], ["H", "2i", -0.0172, 0.1467, 0.5497], ["H", "2i", 0.077, 0.3987, 0.7443], ["H", "2i", 0.2156, 0.7114, 0.8328], ["H", "2i", 0.206, 0.1861, 0.5898], ["H", "2i", 0.2679, 0.5804, 0.1905], ["H", "2i", 0.2428, 0.0801, 0.2049], ["H", "2i", 0.2768, 0.937, 0.3133], ["H", "2i", 0.2888, 0.4541, 0.4154], ["H", "2i", 0.3256, 0.9695, 0.0257], ["H", "2i", 0.4092, 0.2674, 0.9884], ["H", "2i", 0.4211, 0.7666, 0.498], ["H", "2i", 0.5084, 0.5378, 0.1706], ["O", "2i", 0.3561, 1.0147, 0.8357], ["O", "2i", 0.4163, 0.0462, 0.605], ["N", "2i", 0.3443, 0.9394, 0.1314], ["S", "2i", 0.4311, 0.9797, 0.7408]], "relaxed_in": "r²SCAN+rVV10", "before_relaxation": {"source": "a measured one from the Crystallography Open Database", "space_group": "P-1", "cell": {"a": 9.171, "b": 9.554, "c": 9.772, "alpha": 95.53, "beta": 111.21, "gamma": 118.15}, "sites": [["C", "2i", 0.025, 0.3267, 0.0109], ["C", "2i", 0.0321, 0.8206, 0.0871], ["C", "2i", 0.102, 0.1532, 0.9064], ["C", "2i", 0.1274, 0.2312, 0.5149], ["C", "2i", 0.1719, 0.479, 0.6835], ["C", "2i", 0.196, 0.4143, 0.5689], ["C", "2i", 0.2133, 0.4497, 0.1003], ["C", "2i", 0.2348, 0.9533, 0.1931], ["C", "2i", 0.239, 0.6465, 0.735], ["C", "2i", 0.2884, 0.2769, 0.995], ["C", "2i", 0.2877, 0.5236, 0.5018], ["C", "2i", 0.3292, 0.7533, 0.6673], ["C", "2i", 0.3428, 0.422, 0.0906], ["C", "2i", 0.3517, 0.6906, 0.5484], ["H", "2i", 0.04, 0.1824, 0.4064], ["H", "2i", 0.0634, 0.655, 0.982], ["H", "2i", 0.0661, 0.0523, 0.8423], ["H", "2i", 0.0673, 0.1737, 0.5726], ["H", "2i", 0.1081, 0.4075, 0.7282], ["H", "2i", 0.2236, 0.6877, 0.8153], ["H", "2i", 0.2313, 0.2211, 0.5315], ["H", "2i", 0.251, 0.5503, 0.1663], ["H", "2i", 0.2528, 0.0629, 0.2019], ["H", "2i", 0.2669, 0.9418, 0.2956], ["H", "2i", 0.3061, 0.4826, 0.4236], ["H", "2i", 0.315, 0.8933, 0.0462], ["H", "2i", 0.3778, 0.2598, 0.9886], ["H", "2i", 0.4099, 0.7612, 0.5002], ["H", "2i", 0.4693, 0.5039, 0.1504], ["O", "2i", 0.3438, 0.992, 0.8333], ["O", "2i", 0.408, 0.0308, 0.6126], ["N", "2i", 0.3573, 0.9451, 0.142], ["S", "2i", 0.4235, 0.9682, 0.7385]]}}, "measured": ["Measured at 298 K: a = 9.171 Å, b = 9.554 Å, c = 9.772 Å, α = 95.53°, β = 111.21° and γ = 118.15° (Bagchi et al., Journal of the American Chemical Society, 2014; COD 4122552). The relaxed volume is 7.4% smaller. In the measured cell, the relaxed fractional coordinates put the farthest atom 0.74 Å from its measured place."], "notes_on_the_results": {"notes": ["DFT reaches this structure both by itself and after a learned potential has taken the relaxation's first steps. No distortion of lower symmetry was looked for, except any that an order of spins or orbitals brings, so the crystal may be unstable against one.", "Its volume ends 7% smaller than in the measured structure from which it began. The calculation leaves out thermal and zero-point expansion.", "The strongest bonds, judged by their lengths, form separate C₁₄H₁₅O₂NS groups, and the shortest contact between those is H–O at 1.99 Å. Between atoms other than H it is O–N at 2.97 Å.", "No moments survive from a start with parallel spins.", "The band gap is indirect, from a point near k = (−0.4, 0.2, 0.53) to the zone-boundary point k = (0, 0.5, −0.5). The least direct gap lies at a point near k = (−0.35, 0.56, 0.4). Here k is in the reciprocal axes of the conventional cell."]}, "run_times": {"relaxation_and_ground_state": ["The learned potential PET-MAD, first guess at the structure, which DFT may not use (66 atoms): 70 s on 4 vCPUs (AMD EPYC).", "r²SCAN+rVV10 single point, 2 runs (66 atoms, 3×3×3 k-mesh, spin-polarised): 12 to 13 s each on 16 vCPUs (AMD EPYC).", "r²SCAN+rVV10 relaxation, 5 runs (66 atoms): from 10 s (12 k-points, 5 steps) to 1.9 min (3×3×3 k-mesh, 16 steps) on 16 vCPUs, summing to 3.4 min.", "r²SCAN+rVV10 single point with band energies, 3 runs (66 atoms, 3×3×3 k-mesh): from 10 s (bands at 15 k-points) to 21 s (bands at 67 k-points) on 16 vCPUs (AMD EPYC), summing to 51 s.", "Together these used 80 vCPU-minutes."]}}